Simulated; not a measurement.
{"formula": "PdTe2", "space_group": "P-3m1", "property": "vacancy", "of": {"defect": "Pd vacancy", "charge": 0}, "method": {"name": "r²SCAN+rVV10 supercell, relaxed in a fixed cell", "program": "dft", "known_error": "In 25 pure metals the vacancy's energy was 0.3 eV from the measured one on average and up to 1.1 eV off; no alloy or metallic compound was checked, and of magnetic compounds only two oxides, whose O vacancies were 0.3 and 0.9 eV too high."}, "notes": ["It is in a supercell of 54 atoms that repeats every 12.2 Å.", "In the compound the chemical potential of Pd is at most its element's, and wherever it is lower, the vacancy costs less by as much.", "The values leave out spin–orbit coupling."], "structure": {"cell": {"a": 4.052, "c": 5.161}, "sites": [["Pd", "1a", 0, 0, 0], ["Te", "2d", "1/3", "2/3", 0.2658]], "relaxed_in": "r²SCAN+rVV10", "starting_structure": "a measured one from the Crystallography Open Database"}, "values": {"formation_energy_with_its_atom_put_in_its_element_eV": 1.93, "the_same_with_no_atom_moved_eV": 1.95, "element_as": "fcc Pd (space group Fm-3m, ferromagnetic in r²SCAN+rVV10, unlike the real metal; the moments lower it by about 10 meV per atom)", "change_of_net_moment_muB": 0.0}, "ground_state": {"method": "r²SCAN+rVV10", "program": "dft", "energy_above_hull_meV_per_atom": 0, "magnetic_order": "none"}, "notes_on_the_results": {"notes": ["Relaxing moves the nearest atoms: 6 Te by 0.01 Å outwards on average.", "A learned potential (PET-OMat) gave DFT its first guess, and found no other low minimum by pushing the atoms around this vacancy."]}, "run_times": {"this_property": ["The learned potential PET-OMat, relaxations of a supercell with a vacancy (53 atoms, 1 defect position): 26 s on 16 vCPUs (AMD EPYC).", "r²SCAN+rVV10 relaxation in a fixed cell, 2 runs (16 k-points, 4 steps): 27 s (54 atoms) and 29 s (53 atoms) on 16 vCPUs (AMD EPYC).", "r²SCAN+rVV10 single point, 4 runs (53 atoms): from 16 s (16 k-points) to 63 s (5×5×5 k-mesh) on 16 vCPUs (AMD EPYC), summing to 2.6 min.", "r²SCAN+rVV10 single point, 2 runs (3 atoms): 6 s (288 k-points) and 11 s (2,250 k-points) on 4 vCPUs (AMD EPYC).", "Together these used 64 vCPU-minutes.", "Its runs, timed or not, include those on the perfect crystal, but not any shared ones behind its element's energy."]}}